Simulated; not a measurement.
{"formula": "Yb2Ni21B6", "space_group": "Fm-3m", "property": "electric field gradients and quadrupole couplings", "method": {"name": "r²SCAN", "program": "our DFT code", "known_error": "In our tests on 74 crystals, none a known magnet or with a U, 83 quadrupole couplings lay typically 10% from the measured ones, but small ones can be far off, and in four salts with nearly degenerate d orbitals Fe's Mössbauer splittings were mostly 1.6 to 3 times too large."}, "notes": ["The gradients are for atoms at rest. Vzz is the tensor's principal value of largest size. A coupling is the size of eQVzz/h, for the isotope's tabulated quadrupole moment Q (Stone, IAEA, INDC(NDS)-0833, 2021). A site's number counts its element's sites in the structure's order.", "Spin–orbit coupling is left out, which can move the gradients at and beside Yb. In our tests it moved some heavy elements' by next to nothing, and Bi's in Bi₂Se₃ by over half.", "The gradients are those of the magnetic state, whose order, uneven filling of the orbitals or slight distortion can give a site a gradient or an asymmetry that the structure's symmetry forbids. Where it makes a site's atoms differ, the largest is given. An NQR line leaves out the hyperfine field of that order, which would split it.", "The remaining notes are on the crystal's structure and ground state.", "r²SCAN binds trivalent Yb too weakly, by about 0.6 eV for each Yb atom beyond its usual error, and divalent YbCl₂ by 0.4, in our tests against measurement. It also puts Yb's filled 4f levels too high, which narrows the gap of a compound of divalent Yb or closes it.", "r²SCAN can give a metal moments that are too large, or that the real one lacks, and can choose the wrong order."], "caution": "Some of these results are doubtful; see the notes after them.", "values": {"sites": {"Yb": {"Vzz_1e21_V_per_m2": 0.0}, "Ni1": {"Vzz_1e21_V_per_m2": 0.0}, "Ni2": {"Vzz_1e21_V_per_m2": 2.13, "asymmetry": 0.0, "isotope": "61Ni", "quadrupole_coupling_size_MHz": 8.34, "highest_NQR_line_MHz": 4.17}, "Ni3": {"Vzz_1e21_V_per_m2": 1.29, "asymmetry": 0.54, "isotope": "61Ni", "quadrupole_coupling_size_MHz": 5.07, "highest_NQR_line_MHz": 2.65}, "B": {"Vzz_1e21_V_per_m2": 0.2, "asymmetry": 0.0, "Vzz_axis": "along ⟨100⟩", "isotope": "11B", "quadrupole_coupling_size_MHz": 0.2, "highest_NQR_line_MHz": 0.1}}}, "structure": {"cell": {"a": 10.556}, "sites": [["Yb", "8c", 0.25, 0.25, 0.25], ["Ni", "4a", 0, 0, 0], ["Ni", "32f", 0.3876, 0.3876, 0.3876], ["Ni", "48h", 0, 0.1681, 0.1681], ["B", "24e", 0.2712, 0, 0]], "relaxed_in": "r²SCAN", "starting_structure": "a calculated one from the Materials Project"}, "ground_state": {"method": "r²SCAN", "program": "our DFT code", "energy_above_hull_meV_per_atom": 16, "magnetic_order": "ferromagnetic", "kind_of_order_is_decided_in_this_method": false}, "notes_on_the_results": {"notes": ["Among the atoms of B, Vzz lies along 3 different directions.", "By Löwdin's projections, B's p orbital along the axis of Vzz holds 0.96 electrons, and the two across it 0.98 each on average. These counts move charge from anions to cations, so they compare only between sites with like neighbours, and to about 0.03 electron. In our tests an imbalance of under 0.2 electron followed the gradient poorly.", "The gradient at Ni2 and Ni3 is less sure than the known error says. In our repeats of gradients over 0.3 × 10²¹ V/m² that passed our other checks, our DFT code's and VASP's sizes differed by over a quarter at 17 of 48 sites of Ni and 12 of 44 of Ir, against 4% of all others.", "At Ni2 and Ni3, a coarser mesh of k-points may change the gradient by up to a quarter, or by 0.04 × 10²¹ V/m² where it is small.", "The remaining notes are on the crystal's structure and ground state.", "The magnetic order is undecided, since the lowest states are too close to rank with confidence.", "Spin–orbit coupling takes the ground state's density of states at the Fermi level from 0.84 to 1.11 per eV per atom. So large a change may come from a sharp peak, and is then unreliable."]}, "run_times": {"this_property": ["Our DFT code, r²SCAN single point with electric field gradients, 2 runs (29 atoms, spin-polarised): 4.5 min (6×6×6 k-mesh) and 6.2 min (7×7×7 k-mesh) on 16 vCPUs (AMD EPYC).", "Our DFT code, r²SCAN single point (29 atoms, 8×8×8 k-mesh, spin-polarised): 24 min on 16 vCPUs (Intel Xeon).", "Together these used 9.3 vCPU-hours."]}}